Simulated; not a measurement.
{"formula": "AlTaO4", "space_group": "C2/m", "property": "Seebeck coefficient against doping and temperature", "of": {"carriers": "electrons"}, "method": {"name": "Boltzmann equation at a constant relaxation time, on r²SCAN's bands with spin–orbit coupling", "program": "The DFT code and BoltzTraP2 26.3.1"}, "notes": ["BoltzTraP2 interpolated the bands from 317 k-points that symmetry leaves distinct, and misses further points near the edges by about 1 meV.", "Each mass is that of one parabolic band with as many electrons and the same conductivity or Seebeck coefficient.", "While one sign of carrier conducts, the coefficient depends on how the relaxation time changes with energy, and not on its length. The second set of values has scattering in proportion to the density of states, which in doped crystals missed measurements by more, nearly always falling short, and sometimes had the wrong sign.", "The highest power factor is sought among the dopings of 10¹⁷ to 10²¹ per cm³ that give the coefficient the carriers' own sign, and leave the Fermi level within 0.5 eV of the gap.", "Doping only moves the Fermi level in the static crystal's bands, which is crude at 10²¹ per cm³. Phonon drag and polarons are left out, and whether the crystal can be so doped or so heated isn't calculated.", "The remaining notes are on the crystal's structure and ground state.", "A real form can lie above another if it is made at high pressure or temperature. DFT can also misrank two forms, as r²SCAN puts rutile above anatase, and hcp Co above bcc.", "In a wide-gap oxide of Ti, V, Nb, Ta, Mo or W, the gap in r²SCAN is typically 0 to 15% below the measured edge of absorption, by our tests."], "caution": "Some of these results are doubtful; see the notes after them.", "values": {"net_doping_per_cm3": [1e+18, 1e+19, 1e+20, 1e+21], "seebeck_coefficient_microvolt_per_K": {"300 K": [-623, -426, -233, -68], "600 K": [-702, -503, -306, -121], "900 K": [-746, -547, -350, -159]}, "seebeck_coefficient_with_scattering_by_density_of_states_microvolt_per_K": {"300 K": [-573, -376, -191, -55], "600 K": [-664, -466, -271, -90], "900 K": [-706, -508, -311, -118]}, "seebeck_coefficient_by_axis_microvolt_per_K": {"best conducting": {"300 K": [-628, -430, -237, -73], "600 K": [-709, -510, -314, -130], "900 K": [-754, -555, -358, -167]}, "second": {"300 K": [-614, -416, -224, -56], "600 K": [-680, -482, -284, -87], "900 K": [-714, -516, -317, -120]}, "third": {"300 K": [-567, -369, -169, -2], "600 K": [-641, -443, -248, -119], "900 K": [-752, -555, -363, -231]}}, "conductivity_over_relaxation_time_1e18_per_ohm_m_s": {"300 K": [0.019, 0.19, 1.9, 17], "600 K": [0.017, 0.17, 1.7, 15], "900 K": [0.015, 0.15, 1.4, 13]}, "conductivity_over_relaxation_time_by_axis_1e18_per_ohm_m_s": {"best conducting": {"300 K": [0.042, 0.42, 4.2, 39], "600 K": [0.039, 0.39, 3.9, 36], "900 K": [0.034, 0.34, 3.4, 31]}, "second": {"300 K": [0.015, 0.15, 1.4, 11], "600 K": [0.012, 0.12, 1.1, 9.0], "900 K": [0.0088, 0.088, 0.86, 6.7]}, "third": {"300 K": [0.0009, 0.0089, 0.078, 0.22], "600 K": [0.00048, 0.0047, 0.044, 0.23], "900 K": [0.00035, 0.0035, 0.033, 0.27]}}, "fermi_level_above_the_conduction_band_bottom_eV": {"300 K": [-0.12, -0.06, 0.0, 0.12], "600 K": [-0.3, -0.18, -0.06, 0.1], "900 K": [-0.51, -0.33, -0.15, 0.07]}, "conductivity_mass_in_electron_masses": {"300 K": [1.5, 1.5, 1.5, 1.7], "600 K": [1.6, 1.6, 1.7, 1.9], "900 K": [1.9, 1.9, 2.0, 2.2]}, "seebeck_mass_in_electron_masses": {"300 K": [2.7, 2.7, 2.7, 2.3], "600 K": [2.5, 2.5, 2.5, 2.3], "900 K": [2.4, 2.4, 2.3, 2.2]}, "highest_power_factor_over_relaxation_time_1e10_W_per_m_K2_s": {"300 K": 12, "600 K": 24, "900 K": 33}, "doping_at_that_power_factor_per_cm3": {"300 K": 3e+20, "600 K": 5e+20, "900 K": 8e+20}, "seebeck_coefficient_at_that_power_factor_microvolt_per_K": {"300 K": -153, "600 K": -167, "900 K": -177}, "gap_of_these_bands_eV": 4.66}, "structure": {"cell": {"a": 12.131, "b": 3.779, "c": 6.457, "beta": 107.69}, "sites": [["Al", "4i", 0.2009, 0, 0.3208], ["Ta", "4i", 0.1057, 0, 0.7334], ["O", "4i", 0.0576, 0, 0.3646], ["O", "4i", 0.1413, 0, 0.026], ["O", "4i", 0.2623, 0, 0.642], ["O", "4i", 0.3585, 0, 0.2974]], "relaxed_in": "r²SCAN", "starting_structure": "a measured one from the Crystallography Open Database"}, "ground_state": {"method": "r²SCAN", "program": "dft", "energy_above_hull_meV_per_atom": 7, "magnetic_order": "none"}, "notes_on_the_results": {"notes": ["The bands have a gap of 4.66 eV, against a gap of 4.67 eV without spin–orbit coupling.", "Within 0.3 eV of their bottom, the conduction bands have minima at the zone-boundary point k = (0, 0, 0.5) (one valley). Here k is in the reciprocal axes of the conventional cell. Valleys with a barrier of under 15 meV between them count as one.", "The values without an axis are for grains of all orientations side by side. In so low a symmetry the axes are the conductivity's principal ones, which are found anew at each doping and temperature. It can conduct under 5% as well along the third as it does at best, so the coefficient there is of little use.", "The remaining notes are on the crystal's structure and ground state.", "The crystal lies 7 meV per atom above another structure of this formula, a measured one (COD 9004254) in space group Pbcn."], "on_the_method": {"known_error": "In our only tests with gaps over 1 eV in r²SCAN, on three oxides and TiCoSb, whose gaps reach 2.2 eV, it fell short of all 14 measured coefficients, typically by a third."}}, "run_times": {"this_property": ["r²SCAN+SOC single point with band energies, 2 runs (12 atoms, 72 k-points): 12 s (bands at 86 k-points) and 21 s (bands at 271 k-points) on 16 vCPUs.", "BoltzTraP2, band interpolation and Boltzmann transport (12 atoms, 11 bands, 317 irreducible k-points): 5 s on 4 vCPUs (AMD EPYC).", "BoltzTraP2, band interpolation and search for valleys (12 atoms, 11 bands, 317 irreducible k-points): 3 s on 4 vCPUs (AMD EPYC).", "Together these used 9.3 vCPU-minutes."]}}